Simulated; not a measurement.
{"formula": "Pt2NiIn", "space_group": "I4/mmm", "property": "relaxed structure and formation energy", "method": {"name": "r²SCAN", "program": "our DFT code", "known_error": "On magnetic metals in our tests, it missed measured formation enthalpies by 0.08 eV per atom and volumes by 2% on average. Its competing phases and elements may have used any of our builds. Put on one zero, their energies agreed within 0.13 meV per atom in nine of ten, but about one magnetic run in fifty ended in another state."}, "notes": ["A learned potential took the relaxation's first steps, and DFT finished it. No distortion of lower symmetry was looked for, except any that an order of spins or orbitals brings, so the crystal may be unstable against one.", "The values with spin–orbit coupling rest on a further run, with no atom moved and the spins started along c. All the others leave it out. In our tests on six compounds, our DFT code and VASP differed by 0.01 eV per atom on average in the coupling's effect on the formation energy.", "The hull is built from a list of measured and predicted phases of these elements, in the same method. Most of those were relaxed by a learned potential and then loosely by DFT, which in a few left the potential's cell as it was.", "In our tests the cohesive energies of 22 transition metals missed by 0.4 eV per atom on average, and a compound carries its elements' errors in proportion.", "The states at the Fermi level are averaged over about 0.1 eV.", "The formation energy is relative to fcc Pt, ferromagnetic fcc Ni and tetragonal In.", "r²SCAN can give a metal moments that are too large, or that the real one lacks, and can choose the wrong order."], "caution": "Some of these results are doubtful; see the notes after them.", "structure": {"cell": {"a": 4.018, "c": 7.56}, "sites": [["Pt", "4d", 0, 0.5, 0.25], ["Ni", "2a", 0, 0, 0], ["In", "2b", 0, 0, 0.5]], "relaxed_in": "r²SCAN", "before_relaxation": {"source": "a calculated one from the Alexandria database", "space_group": "I4/mmm", "cell": {"a": 4.036, "c": 7.682}, "sites": [["Pt", "4d", 0, 0.5, 0.25], ["Ni", "2a", 0, 0, 0], ["In", "2b", 0, 0, 0.5]]}}, "values": {"formation_energy_eV_per_atom": -0.358, "energy_above_hull_meV_per_atom": 45, "cohesive_energy_eV_per_atom": 4.96, "band_gap_eV": 0.0, "states_at_fermi_level_per_eV_per_atom": 0.54, "unenhanced_sommerfeld_coefficient_mJ_per_K2_per_mol_of_atoms": 1.26, "density_g_per_cm3": 15.34, "volume_Å3_per_atom": 15.25, "magnetic_order": "ferromagnetic", "kind_of_order_is_decided_in_this_method": false, "net_moment_μB_per_formula_unit": 0.98, "formation_energy_with_spin_orbit_eV_per_atom": -0.332, "band_gap_with_spin_orbit_eV": 0.0, "states_at_fermi_level_with_spin_orbit_per_eV_per_atom": 0.57, "dimensions_of_bonding": 3, "is_polar": false, "nearest_neighbours_Å": {"Pt–In": 2.76, "Pt–Ni": 2.76}, "neighbours": {"Pt": "4 Ni at 2.76 Å, 4 In at 2.76 Å and 4 Pt at 2.84 Å [cuboctahedron]", "Ni": "8 Pt at 2.76 Å and 4 In at 2.84 Å [cuboctahedron]", "In": "8 Pt at 2.76 Å and 4 Ni at 2.84 Å [cuboctahedron]"}, "lowest_mixture_of_other_formulas": [{"formula": "Pt3In2", "space_group": "P6_3/mmc", "share_of_atoms": 0.625, "formation_energy_eV_per_atom": -0.583, "structure_is_from": "the Materials Project"}, {"formula": "Ni3Pt", "space_group": "Pm-3m", "share_of_atoms": 0.25, "formation_energy_eV_per_atom": -0.09, "structure_is_from": "the Materials Project"}, {"formula": "NiPt", "space_group": "P4/mmm", "share_of_atoms": 0.125, "formation_energy_eV_per_atom": -0.132, "structure_is_from": "the Materials Project"}], "energy_above_that_mixture_meV_per_atom": 45}, "notes_on_the_results": {"notes": ["Another structure of this formula, one from OQMD in space group P4/mmm, lies 5 meV per atom below the crystal, which counts as a tie, and has nearly the same volume.", "The magnetic order is undecided, since the lowest states are too close to rank with confidence.", "A distortion to a lower symmetry strains the crystal by up to 0.2% and shifts atoms by up to 0.02 Å, which is averaged out in the structure that is given."]}, "run_times": {"relaxation_and_ground_state": ["The learned potential PET-OMat, first guess at the structure, which DFT may not use (4 atoms): 12 s on 4 vCPUs (AMD EPYC).", "Our DFT code, r²SCAN single point, 4 runs (4 atoms, spin-polarised): from 16 s (128 k-points) to 35 s (720 k-points, light settings) on 4 vCPUs, summing to 1.7 min.", "Our DFT code, r²SCAN relaxation (4 atoms, 600 k-points, spin-polarised, 6 steps): 2.1 min on 4 vCPUs (Intel Xeon).", "Our DFT code, r²SCAN relaxation (4 atoms, 3,456 k-points, spin-polarised, 4 steps): 1.7 min on 16 vCPUs (Intel Xeon).", "Our DFT code, r²SCAN single point, 5 runs (light settings): from 9 s (4 atoms, 576 k-points) to 28 s (8 atoms, 288 k-points, spin-polarised) on 4 vCPUs, summing to 1.8 min.", "Our DFT code, r²SCAN single point, 6 runs (spin-polarised): from 21 s (16 atoms, 180 k-points, light settings) to 72 s (16 atoms, 256 k-points, light settings) on 16 vCPUs (Intel Xeon), summing to 4.1 min.", "Our DFT code, r²SCAN relaxation, 2 runs (8 atoms, 375 k-points, spin-polarised, 5 steps): 9 to 33 s each on 16 vCPUs.", "Our DFT code, r²SCAN single point with band energies (4 atoms, 3,456 k-points, bands at 914 k-points, spin-polarised): 66 s on 16 vCPUs (Intel Xeon).", "Our DFT code, r²SCAN single point with density of states (4 atoms, 2,688 k-points, spin-polarised): 14 s on 16 vCPUs (AMD EPYC).", "Our DFT code, r²SCAN+SOC single point with density of states (4 atoms, 2,688 k-points): 49 s on 16 vCPUs (AMD EPYC).", "Together these used 2.7 vCPU-hours."]}}